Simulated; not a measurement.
{"formula": "BaMn2Am2O7", "space_group": "I4/mmm", "property": "electric field gradients and quadrupole couplings", "method": {"name": "r²SCAN+U (U = 1.7 eV on Mn)", "program": "dft", "known_error": "In our tests on 74 crystals, none a known magnet or with a U, 83 quadrupole couplings lay typically 10% from the measured ones, but small ones can be far off, and in four salts with nearly degenerate d orbitals Fe's Mössbauer splittings were mostly 1.6 to 3 times too large."}, "notes": ["The gradients are for atoms at rest. Vzz is the tensor's principal value of largest size. A coupling is the size of eQVzz/h, for the isotope's tabulated quadrupole moment Q (Stone, IAEA, INDC(NDS)-0833, 2021). A site's number counts its element's sites in the structure's order.", "Spin–orbit coupling is left out, which can move the gradients at and beside Am. In our tests it moved some heavy elements' by next to nothing, and Bi's in Bi₂Se₃ by over half.", "The gradients are those of the magnetic state, whose order, uneven filling of the orbitals or slight distortion can give a site a gradient or an asymmetry that the structure's symmetry forbids. Where it makes a site's atoms differ, the largest is given. An NQR line leaves out the hyperfine field of that order, which would split it.", "The remaining notes are on the crystal's structure and ground state.", "Nearly all the compounds of Am from which the hull is built are copies of like elements' compounds, so a missing competing phase is likelier than usual.", "A partly filled 5f shell has several states in r²SCAN, and a calculation can end in one that is up to 0.1 eV per atom above the lowest, with another gap and another ranking of the magnetic orders. In our tests against measurement, r²SCAN bound trivalent americium too weakly, by about 0.8 eV for each Am atom, and tetravalent by 0.4. So it can make americium divalent where it really isn't.", "The ground state's moments on americium are the spins alone, without the orbital moments that spin–orbit coupling brings. In trivalent americium, the usual kind, the orbital moment cancels the spin, so americium may really have no moment.", "r²SCAN puts the filled 5f levels of americium too high and the empty ones too low, which can close a gap.", "r²SCAN+U can choose the wrong magnetic order, or give one to a crystal that really has none."], "caution": "Some of these results are doubtful; see the notes after them.", "values": {"sites": {"Ba": {"Vzz_1e21_V_per_m2": 8.93, "asymmetry": 0.0, "isotope": "137Ba", "quadrupole_coupling_size_MHz": 51.0, "highest_NQR_line_MHz": 25.5}, "Mn": {"Vzz_1e21_V_per_m2": 0.67, "asymmetry": 0.0, "Vzz_axis": "along c (towards a neighbouring O)", "isotope": "55Mn", "quadrupole_coupling_size_MHz": 5.34, "highest_NQR_line_MHz": 1.6}, "Am": {"Vzz_1e21_V_per_m2": null}, "O1": {"Vzz_1e21_V_per_m2": 10.6, "asymmetry": 0.0, "isotope": "17O", "quadrupole_coupling_size_MHz": 6.56, "highest_NQR_line_MHz": 1.97}, "O2": {"Vzz_1e21_V_per_m2": 0.39, "asymmetry": 0.0, "isotope": "17O", "quadrupole_coupling_size_MHz": 0.242, "highest_NQR_line_MHz": 0.073}, "O3": {"Vzz_1e21_V_per_m2": 6.6, "asymmetry": 0.16, "isotope": "17O", "quadrupole_coupling_size_MHz": 4.09, "highest_NQR_line_MHz": 1.22}}}, "structure": {"cell": {"a": 3.907, "c": 20.308}, "sites": [["Ba", "2a", 0, 0, 0], ["Mn", "4e", 0, 0, 0.3996], ["Am", "4e", 0, 0, 0.1817], ["O", "2b", 0, 0, 0.5], ["O", "4e", 0, 0, 0.2952], ["O", "8g", 0, 0.5, 0.1075]], "relaxed_in": "r²SCAN+U (U = 1.7 eV on Mn)", "starting_structure": "a guess, made by putting other elements into another crystal's structure, with its cell estimated from like compounds, by learned potentials and a fit to DFT's volumes"}, "ground_state": {"method": "r²SCAN+U", "program": "dft", "energy_above_hull_meV_per_atom": 59, "magnetic_order": "antiferromagnetic", "kind_of_order_is_decided_in_this_method": false}, "notes_on_the_results": {"notes": ["In 10²¹ V/m², Vzz comes out as −39.3 (asymmetry 0.00) at Am. That isn't given as a value, since the f shell may be partly filled, and this calculation can't be relied on for which of its orbitals are filled.", "By Löwdin's projections, Mn's d orbitals hold 5.08 electrons, and dxy + dx²−y² − (dxz + dyz)/2 − dz² is −0.08, with z along the axis of Vzz. These counts move charge from anions to cations, so they compare only between sites with like neighbours, and to about 0.03 electron. A positive imbalance makes Vzz more positive, but uneven p orbitals, which aren't counted, often outweigh it.", "At Ba, O1, O2 and O3, a coarser mesh of k-points may change the gradient by up to a quarter, or by 0.04 × 10²¹ V/m² where it is small.", "The remaining notes are on the crystal's structure and ground state.", "Another structure of this formula, one built by analogy with a form of BaEu₂Mn₂O₇, in space group Cmcm, lies 11 meV per atom below the crystal.", "The Mn ions lie on a symmetry axis and, by a rough count from the net moment, may have their d level partly filled, and no run started from a Jahn–Teller distortion that alternates from ion to ion. So r²SCAN+U could have missed a gap that needs such a distortion, or an order of the orbitals or charges.", "The electrons with a U may settle in several states, and this is the lowest that a search found in this cell.", "The crystal comes out as a metal with its U, which suits insulators: a U favours moments, and an order of charges or orbitals that would open a gap can be missed.", "Spin–orbit coupling takes the ground state's density of states at the Fermi level from 0.23 to 0.33 per eV per atom."]}, "run_times": {"this_property": ["r²SCAN+U single point with electric field gradients, 2 runs (24 atoms, spin-polarised): 40 s (324 k-points) and 52 s (576 k-points) on 16 vCPUs (Intel Xeon).", "r²SCAN+U single point (24 atoms, 392 k-points, spin-polarised): 83 s on 16 vCPUs (Intel Xeon).", "Together these used 47 vCPU-minutes."]}}